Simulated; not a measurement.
{"formula": "Sr3CaHf4O12", "space_group": "Pm", "property": "relaxed structure and formation energy", "method": {"name": "r²SCAN", "program": "dft", "known_error": "On oxides and halides in our tests, it missed measured formation enthalpies by 0.07 eV per atom and volumes by 1% on average. Its competing phases and elements may have used any of our builds. Put on one zero, their energies agreed within 0.13 meV per atom in nine of ten, but about one magnetic run in fifty ended in another state."}, "notes": ["A learned potential took the relaxation's first steps, and DFT finished it. No distortion of lower symmetry was looked for, except any that an order of spins or orbitals brings, so the crystal may be unstable against one.", "The values with spin–orbit coupling rest on a further run, with no atom moved. All the others leave it out.", "The hull is built from a list of measured and predicted phases of these elements, in the same method. Most of those were relaxed by a learned potential and then loosely by DFT, which in a few left the potential's cell as it was.", "In our tests the cohesive energies of 22 transition metals missed by 0.4 eV per atom on average, and a compound carries its elements' errors in proportion.", "A label such as Sr1 counts that element's sites, in the structure's order.", "The formation energy is relative to fcc Sr (ferromagnetic in r²SCAN, unlike the real metal; the moments lower that metal by about 8 meV per Sr atom), fcc Ca, hcp Hf and O₂ molecules.", "Our list of phases has no other structure of this formula, so none was compared.", "The relaxed crystal is itself among the listed phases, one from the Materials Project.", "The gap in r²SCAN is typically 20 to 30% too narrow, by our tests."], "values": {"formation_energy_eV_per_atom": -3.645, "energy_above_hull_meV_per_atom": 8, "cohesive_energy_eV_per_atom": 6.99, "band_gap_eV": 4.82, "gap_is_direct": true, "least_direct_gap_eV": 4.82, "density_g_per_cm3": 7.48, "volume_Å3_per_atom": 13.43, "magnetic_order": "none", "formation_energy_with_spin_orbit_eV_per_atom": -3.642, "band_gap_with_spin_orbit_eV": 4.73, "least_direct_gap_with_spin_orbit_eV": 4.73, "dimensions_of_bonding": 3, "is_polar": true, "nearest_neighbours_Å": {"Hf–O": 2.07, "Ca–O": 2.39, "Sr–O": 2.5}, "neighbours": {"Sr1": "10 O at 2.50 to 3.23 Å [2 more O at 3.38 Å]", "Sr2": "10 O at 2.51 to 3.24 Å [2 more O at 3.55 Å]", "Sr3": "10 O (8 at 2.51 to 2.81 and 2 at 3.19 to 3.27 Å) [2 more O at 3.41 Å]", "Ca": "8 O at 2.39 to 2.87 Å [4 more O at 3.37 to 3.45 Å]", "Hf1 and Hf2": "6 O at 2.07 to 2.10 Å [HfO₆ octahedron]", "O1 and O2": "2 Hf at 2.09 Å (156 to 158° apart) and 4 Sr (2 at 2.50 to 2.69 and 2 at 3.16 to 3.24 Å)", "O3": "2 Hf at 2.07 Å (154° apart), 1 Ca at 2.46 Å and 1 Sr at 2.51 Å", "O4": "2 Hf at 2.08 Å (150° apart), 1 Ca at 2.39 Å and 2 Sr at 2.71 and 3.19 Å", "O5": "2 Hf at 2.08 and 2.09 Å (155° apart), 2 Sr at 2.51 and 2.73 Å and 1 Ca at 2.87 Å", "O6": "2 Hf at 2.08 Å (155° apart) and 3 Sr (1 at 2.52, 1 at 2.81 and 1 at 2.83 Å)", "O7": "2 Hf at 2.08 Å (158° apart), 2 Sr at 2.53 and 2.86 Å and 1 Ca at 2.73 Å", "O8": "2 Hf at 2.09 and 2.10 Å (151° apart), 1 Ca at 2.44 Å and 2 Sr at 2.78 and 2.92 Å"}, "shortest_distances_of_other_pairs_Å": {"Ca–Hf": 3.33, "Sr–Hf": 3.38, "Sr–Ca": 3.96, "Sr–Sr": 3.98}, "lowest_mixture_of_other_formulas": [{"formula": "SrHfO3", "space_group": "Pnma", "share_of_atoms": 0.75, "formation_energy_eV_per_atom": -3.652, "structure_is_from": "the Materials Project"}, {"formula": "CaHfO3", "space_group": "Pnma", "share_of_atoms": 0.25, "formation_energy_eV_per_atom": -3.654, "structure_is_from": "the Materials Project"}], "energy_above_that_mixture_meV_per_atom": 8}, "structure": {"cell": {"a": 5.718, "b": 8.121, "c": 5.782, "beta": 90.16}, "sites": [["Sr", "1a", 0, 0, 0], ["Sr", "1a", 0.4846, 0, 0.507], ["Sr", "1b", 0.4981, 0.5, 0.4436], ["Ca", "1b", 0.9856, 0.5, 0.9306], ["Hf", "2c", 0.4928, 0.2525, 0.9738], ["Hf", "2c", 0.9938, 0.2519, 0.4712], ["O", "1a", 0.5635, 0, 0.9655], ["O", "1a", 0.9202, 0, 0.4485], ["O", "1b", 0.0655, 0.5, 0.5124], ["O", "1b", 0.3994, 0.5, 0.9856], ["O", "2c", 0.2092, 0.2093, 0.757], ["O", "2c", 0.2846, 0.2158, 0.2631], ["O", "2c", 0.7085, 0.2872, 0.6882], ["O", "2c", 0.7877, 0.3009, 0.1794]], "relaxed_in": "r²SCAN", "before_relaxation": {"source": "a calculated one from the Materials Project", "space_group": "Pm", "cell": {"a": 5.75, "b": 8.201, "c": 5.814, "beta": 90.04}, "sites": [["Sr", "1a", 0, 0, 0], ["Sr", "1a", 0.4859, 0, 0.5066], ["Sr", "1b", 0.4968, 0.5, 0.4435], ["Ca", "1b", 0.995, 0.5, 0.9343], ["Hf", "2c", 0.493, 0.2525, 0.9739], ["Hf", "2c", 0.9933, 0.252, 0.4719], ["O", "1a", 0.5569, 0, 0.9641], ["O", "1a", 0.9259, 0, 0.4508], ["O", "1b", 0.0581, 0.5, 0.5095], ["O", "1b", 0.4067, 0.5, 0.9883], ["O", "2c", 0.2034, 0.2162, 0.7624], ["O", "2c", 0.2857, 0.218, 0.2656], ["O", "2c", 0.7022, 0.2823, 0.6825], ["O", "2c", 0.7903, 0.2969, 0.1758]]}}, "notes_on_the_results": {"notes": ["Through its 10 O, Sr1 shares faces with 2 Sr and 4 Hf, edges with 2 Sr, 2 Ca and 4 Hf, and corners with 8 Sr. Through its 10 O, Sr2 shares faces with 2 Sr and 4 Hf, edges with 4 Sr and 4 Hf, and corners with 4 Sr and 4 Ca. Through its 10 O, Sr3 shares faces with 1 Ca and 4 Hf, edges with 2 Sr, 2 Ca and 4 Hf, and corners with 8 Sr and 1 Ca. Through its 8 O, Ca shares faces with 1 Sr and 2 Hf, edges with 4 Sr and 4 Hf, and corners with 5 Sr and 2 Hf. Through its 6 O, Hf1 shares faces with 3 Sr, edges with 3 Sr and 2 Ca, and corners with 6 Hf (Hf–O–Hf 150 to 158°). Through its 6 O, Hf2 shares faces with 3 Sr and 1 Ca, edges with 3 Sr, and corners with 1 Ca and 6 Hf (Hf–O–Hf 151 to 158°).", "No moments survive from a start with parallel spins.", "The band gap is direct, at Γ."]}, "run_times": {"relaxation_and_ground_state": ["The learned potential PET-MAD, first guess at the structure, which DFT may not use (20 atoms): 25 s on 4 vCPUs (AMD EPYC).", "r²SCAN single point, 3 runs (20 atoms): from 14 s (24 k-points) to 83 s (150 k-points) on 4 vCPUs (Intel Xeon), summing to 3.0 min.", "r²SCAN relaxation (20 atoms, 36 k-points, 5 steps): 21 s on 4 vCPUs (AMD EPYC 9R45).", "r²SCAN single point with band energies (20 atoms, 36 k-points, bands at 98 k-points): 26 s on 16 vCPUs (Intel Xeon).", "r²SCAN single point with band energies (20 atoms, 36 k-points, bands at 5 k-points): 20 s on 4 vCPUs (Intel Xeon 6975P-C).", "r²SCAN+SOC single point with band energies (20 atoms, 24 k-points, bands at 12 k-points): 27 s on 16 vCPUs (AMD EPYC).", "Together these used 30 vCPU-minutes."]}}